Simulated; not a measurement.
{"formula": "RbAuNpTe3", "space_group": "Cmcm", "property": "orbital make-up of the electronic states", "method": {"name": "r²SCAN+rVV10, with Löwdin's projections of the states", "program": "our DFT code", "known_error": "In our tests on 61 crystals, our DFT code and VASP agreed within 0.05 eV on a centre and 1 point on a share nine times in ten, but another choice of orbitals often changes a share by 10 to 60% of itself, and typically moves a centre by 0.1 eV, or by 0.3 for an early metal's d and 0.7 for a metal's p."}, "notes": ["Our DFT code projects the states on free atoms' orbitals, made orthogonal by Löwdin's method, and our own script averages over energy, so counts and shares are approximate.", "A shell's centre is the mean energy of the middle 80% of its filled states, over all its element's atoms, and its marks are the means around their 10% and 90% points. Its count includes its share of the bonds, so a formally empty shell has one too.", "Energies are from the valence-band top, and states are counted down to −12 eV, or −17 for Rb 4p, Np 6d, Te 5s and Te 5p. A shell may have gaps between its marks, so its centre is a mean and needn't be a level. Weight in a distant band can pull a mark far out, and the centre too.", "In reality the 5f states of Np are much changed by spin–orbit coupling and by correlation, which are left out, so their figures are only a rough guide.", "The shares of the highest filled and the lowest empty state are means over any states that are degenerate with them. Those within 0.3 eV can differ, since a flatter band nearby can outweigh that state.", "The rest of the states lies in shells that aren't named, such as most elements' outer s, or in no orbital, as between the atoms. Most metals' empty p shells aren't projected on, so their neighbours' counts and shares take in part of that weight.", "The d shell of Np is wide enough to take in part of the neighbours' states, so its weight in the filled states can be too high.", "These states are calculated without spin–orbit coupling, which would split Au 5d, Rb 4p and Te 5p.", "The remaining notes are on the crystal's structure and ground state.", "A partly filled 5f shell has several states in r²SCAN, and a calculation can end in one that is up to 0.1 eV per atom above the lowest, with another gap and another ranking of the magnetic orders.", "The ground state's moments on neptunium are the spins alone, without the orbital moments that spin–orbit coupling brings. The real moments on neptunium, and their order, may be quite different, or they may vanish.", "With moments on an open 5f shell, the gap in r²SCAN+rVV10 was typically one to two thirds of HSE06's in our tests, both without spin–orbit coupling, which may narrow them.", "r²SCAN+rVV10 can choose the wrong magnetic order, or give one to a crystal that really has none."], "caution": "The crystal's structure or ground state is in some doubt; see the notes after the results.", "values": {"filled_shells": {"Rb 4p": {"electrons_per_atom": 6.0, "centre_eV": -11.15, "lower_mark_eV": -11.4, "upper_mark_eV": -10.6}, "Au 5d": {"electrons_per_atom": 9.7, "centre_eV": -3.91, "lower_mark_eV": -4.6, "upper_mark_eV": -1.6}, "Np 6d": {"electrons_per_atom": 2.4, "centre_eV": null, "lower_mark_eV": null, "upper_mark_eV": -1.0}, "Np 5f": {"electrons_per_atom": 4.1, "centre_eV": -0.97, "lower_mark_eV": -1.7, "upper_mark_eV": -0.4}, "Te 5s": {"electrons_per_atom": 1.7, "centre_eV": -10.62, "lower_mark_eV": -11.4, "upper_mark_eV": -8.1}, "Te 5p": {"electrons_per_atom": 4.5, "centre_eV": -2.05, "lower_mark_eV": -4.4, "upper_mark_eV": -0.5}}, "shares_within_0.3_eV_of_the_valence_band_top_percent": {"Te 5p": 58, "Np 5f": 23, "Au 5d": 13, "Np 6d": 3, "the rest": 3}, "shares_within_0.3_eV_of_the_conduction_band_bottom_percent": {"Np 5f": 74, "Te 5p": 17, "Np 6d": 3, "Au 5d": 2, "Te 5s": 1, "the rest": 2}, "shares_of_the_highest_filled_state_percent": {"Te 5p": 46, "Np 5f": 40, "Au 5d": 12, "the rest": 2}, "shares_of_the_lowest_empty_state_percent": {"Np 5f": 85, "Te 5p": 9, "Np 6d": 2, "Au 5d": 1, "Te 5s": 1, "the rest": 3}}, "structure": {"cell": {"a": 4.402, "b": 15.901, "c": 11.378}, "sites": [["Rb", "4c", 0, 0.2467, 0.25], ["Au", "4c", 0, 0.5382, 0.25], ["Np", "4a", 0, 0, 0], ["Te", "4c", 0, 0.9305, 0.25], ["Te", "8f", 0, 0.3686, 0.5478]], "relaxed_in": "r²SCAN+rVV10", "starting_structure": "a calculated one from the Open Quantum Materials Database"}, "ground_state": {"method": "r²SCAN+rVV10", "program": "our DFT code", "energy_above_hull_meV_per_atom": 0, "magnetic_order": "antiferromagnetic", "kind_of_order_is_decided_in_this_method": false}, "notes_on_the_results": {"notes": ["Part of Np 6d lies far down, among the s bands, which pull its lower mark down to −10.3 eV, and can pull its centre too, which comes out at −3.18 eV, so neither is given as a value.", "The highest energy at which Rb 4p holds most of the states is −10.91 eV, with no empty range between that and the next filled states.", "The remaining notes are on the crystal's structure and ground state.", "The magnetic order is undecided, since the states that were compared may fill their orbitals differently.", "An earlier run with moments ended about 34 meV per atom below the ground state that is given, in a state of the electrons that the final runs didn't find again. So the crystal's energy is probably too high by about that, and the differences between its magnetic orders are in doubt.", "The ground state's band edges weren't searched for again with spin–orbit coupling, so its gap with that may be too wide."]}, "run_times": {"this_property": ["Our DFT code, r²SCAN+rVV10 single point with density of states (24 atoms, 48 k-points, 245-point k-mesh for the density of states, spin-polarised): 14 min on 16 vCPUs (Intel Xeon)."]}}